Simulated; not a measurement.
{"formula": "Ti2PdSb", "space_group": "P4/mmm", "property": "Bader charges", "method": {"name": "r²SCAN, with Bader's analysis of the density", "program": "our DFT code", "known_error": "In our tests on over 100 crystals, our DFT code's and VASP's mean charges of an element differed by 0.01 e in the median, and by about 0.3 e at most, in perchlorates, where our DFT code's match a calculation with all the electrons."}, "notes": ["A Bader charge is not an oxidation state: in a salt it's usually smaller, and in an alloy it also counts how the atoms share the space.", "Our own script averages the atoms' charges, and gives any maximum of the density on a bond between two like atoms of a non-metal or metalloid to those atoms.", "Electrons between the atoms, as in an electride, count as an atom's unless the density has a maximum there.", "The values leave out spin–orbit coupling.", "The remaining notes are on the crystal's structure and ground state.", "A non-collinear magnetic order, of which none was calculated, may be lower.", "r²SCAN can give a metal moments that are too large, or that the real one lacks, and can choose the wrong order."], "caution": "The crystal's structure or ground state is in some doubt; see the notes after the results.", "structure": {"cell": {"a": 4.041, "c": 4.228}, "sites": [["Ti", "2e", 0, 0.5, 0.5], ["Pd", "1a", 0, 0, 0], ["Sb", "1c", 0.5, 0.5, 0]], "relaxed_in": "r²SCAN", "starting_structure": "a calculated one from the Alexandria database"}, "values": {"mean_charges_e": {"Ti": 1.07, "Pd": -1.29, "Sb": -0.85}, "mean_basin_volumes_Å3": {"Ti": 12.0, "Pd": 21.1, "Sb": 23.9}}, "ground_state": {"method": "r²SCAN", "program": "our DFT code", "energy_above_hull_meV_per_atom": 66, "magnetic_order": "antiferromagnetic"}, "notes_on_the_results": {"notes": ["The remaining notes are on the crystal's structure and ground state.", "In its magnetic order, a distortion strains the crystal by up to 0.5% and shifts atoms by up to 0.03 Å, which is averaged out in the structure that is given."]}, "run_times": {"this_property": ["Our DFT code, r²SCAN single point with Bader charges, 2 runs (16 atoms, 800 k-points, spin-polarised): 2.6 to 13 min each on 16 vCPUs (AMD EPYC)."]}}